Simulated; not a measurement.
{"step": "TiBr4* + SiH3* → TiBr3* + SiH3Br*", "face": "C54-TiSi₂(111)", "about": "Part of a network of reactions for the thermal atomic layer deposition of TiSi2 on itself. The slab was cut from the crystal at rev-vdW-DF2's lattice (a = 4.805, b = 8.267, c = 8.541 Å), and is 6.9 Å thick, with its lowest 42% of atoms held and Si outermost. In rev-vdW-DF2 it had the lowest surface energy of 26 endings of 9 low-index faces that aren't polar, each in its smallest cell, at chemical potentials midway between those of the film's equilibria with its two neighbouring solids. In rev-vdW-DF2's tests of this slab with Cl, CO and an adatom, a finer k-mesh than the energies' moved an energy of adsorption by up to 0.01 eV (1.1%), a wider cell (where the site was the same) by 0.006 eV (0.5%), and more held layers by 0.04 eV (3.5%), where the percentages are of those energies' mean size. The film is taken to be this form of the crystal, though it may grow in another, or be amorphous.", "method": "Plane-wave PAW DFT in our DFT code. rev-vdW-DF2 made the structures and vibrations, from starts that learned potentials proposed, and r²SCAN+rVV10, optB88-vdW and RPBE are single points on those structures. optB88-vdW is close kin to rev-vdW-DF2, so their agreement shows little, and RPBE has no dispersion, so it binds large fragments too weakly. A star marks what is adsorbed. Each fragment is alone in its cell on a clean face, where a film that grows is crowded and rough. Energies are electronic, with no zero-point energy unless they say so. The slab is Ti24Si48, with its lowest 30 atoms held, in a cell of 1.36 nm² by 25 Å, with a dipole correction. Its k-mesh is 2×2 shifted for structures and 3×3 for energies, which are extrapolated from a Gaussian smearing of 0.2 eV. Each energy had a search for lower electronic states. rev-vdW-DF2's also tested for a magnet, and the other methods have spin only where it found one. Wavenumbers are with the slab held still, so by the reduced mass the stretch of a bond to one of its atoms is too low, by up to about half where that atom is much the lighter. Reactants and products are each at their lowest found, and apart, from runs that aren't among those timed here. For a metal complex that any cycle doses, a whole silane, H2, O2, O3 and N2O, that is only among the forms in which it lands from the gas. Atoms count as bonded within 1.22 times the sum of their covalent radii plus 0.1 Å, and hollows of different stacking aren't told apart.", "search": "The learned potential PET-MAD began 18 scans and 40 guesses with the bonds half made, and refined the lowest, which it also tried at 24 other places. Another learned potential climbed from 32 copies of the lowest tops. DFT tried 1 of the lowest paths, and a lower one may exist. Moves between sites and conformers are taken to be faster than the step. One calculator jumped between all these structures, which is the likely cause of any warning on its trajectory's energy.", "known_errors": ["Against 15 barriers of small molecules on Ru, Rh, Ir and NiAl, derived from measurements (three are those of functionals that match molecular beams, one of them RPBE), the mean absolute error was 0.41 eV (46% of the mean size) in rev-vdW-DF2, 0.50 (55%) in r²SCAN+rVV10, 0.35 (39%) in optB88-vdW and 0.16 (18%) in RPBE. On average rev-vdW-DF2 put the 7 from the gas 0.56 eV (77%) too low, the 5 splittings on the surface 0.29 eV (31%) too low and the 3 recombinations 0.28 eV (22%) too high. In rev-vdW-DF2, 29 differences between them of over 0.2 eV (0.87 on average) were 58% off, and 86% had the right sign. So rev-vdW-DF2 missed our pass mark (0.2 eV and 25%, with differences under 50% off and 85% right in sign). RPBE met it. Trends between faces are barely tested. No measured case had a halogen, a precursor or a large ligand, or was on Mo or a silicide.", "In all 26 whole reactions that were checked against tabulated enthalpies (of metal halides, carbonyls and RuO₄), all four methods put the way from the gaseous precursor to the film too far uphill, by a mean 1.6 to 1.9 eV a molecule (47% to 57% of the mean size). Their spread doesn't show this error, and how it's shared among the steps is unknown.", "A random 162 steps were searched again on PET-MAD alone, about three times as hard and from another seed. In rev-vdW-DF2 its top was over 0.1 eV lower (about 14% of a typical barrier) in 24, and that much higher in 11. Only 10 of the lower ones were converged saddles that lead to the products, and those were at most 0.5 eV lower.", "As a test of the program alone, VASP made r²SCAN+rVV10 single points on the same structures for 1099 steps of smaller fragments without spin. Its barriers differed from our DFT code's by a mean 0.004 eV (0.6% of their mean size), and by at most 0.03."], "outcome": "The top is a saddle that was converged on DFT's forces, with a negative curvature along its mode. DFT relaxations from its two sides gave the structures before and after it. Those could stop at 0.05 eV/Å, so either may be a shelf and no true minimum.", "top_above_the_reactants_eV": {"rev-vdW-DF2": 0.4, "r²SCAN+rVV10": 0.53, "optB88-vdW": 0.49, "RPBE": 0.58, "range": "0.18 eV, 36% of their mean size (0.13 eV without RPBE)"}, "reaction_energy_eV": {"rev-vdW-DF2": 0.3, "r²SCAN+rVV10": 0.37, "optB88-vdW": 0.27, "RPBE": 0.03, "range": "0.34 eV, 140% of their mean size (0.10 eV without RPBE)", "signs": "too near zero to tell"}, "rates": {"about": "By transition-state theory, at kT/h over the highest in free energy of the top and the two sides, with no tunnelling, diffusion or count of equivalent paths. Where two fragments meet, a constant is per site, and is to be multiplied by both coverages. The adsorbate's atoms vibrate harmonically on a rigid slab, with imaginary modes and those under 50 cm⁻¹ raised to that, which understates the entropy of what is loosely bound.", "°C": [200, 300, 400], "forward": {"rev-vdW-DF2_zero_point_change_to_the_top_eV": 0.0, "rev-vdW-DF2_prefactor_over_the_top_at_300_°C_per_s": "9.7e+11", "log10_rate_constant_per_s": {"rev-vdW-DF2": [7.8, 8.5, 9.0], "r²SCAN+rVV10": [6.4, 7.4, 8.1], "optB88-vdW": [6.8, 7.7, 8.4], "RPBE": [5.8, 6.9, 7.6], "range": [2.0, 1.6, 1.4], "range_without_RPBE": [1.4, 1.1, 0.9]}}, "backward": {"rev-vdW-DF2_zero_point_change_to_the_top_eV": -0.02, "rev-vdW-DF2_prefactor_over_the_top_at_300_°C_per_s": "1.9e+10", "log10_rate_constant_per_s": {"rev-vdW-DF2": [9.4, 9.5, 9.6], "r²SCAN+rVV10": [8.8, 9.0, 9.2], "optB88-vdW": [8.2, 8.5, 8.7], "RPBE": [4.6, 5.5, 6.2], "range": [4.8, 4.0, 3.4], "range_without_RPBE": [1.2, 1.0, 0.9]}}}, "in_rev-vdW-DF2": {"apart": {"TiBr4*": "Ti to 2 Si and 1 Ti; Br to 1 Ti (×2)", "SiH3*": "Si to 1 Si and 1 Ti; H to 1 Ti", "TiBr3*": "Ti to 4 Si and 2 Ti; Br to 1 Ti (×2)", "SiH3Br*": "no bond to the slab"}, "along_the_path": {"before": {"eV_against_the_top_on_the_structures_mesh": -0.05, "parting_Ti1–Br2_Å": 2.81, "forming_Br2–Si6_Å": 3.48, "bonded": "Ti to 4 Si and 2 Ti; Br to 1 Si (×2); Br to 1 Si and 1 Ti (×2); Si to 1 Si and 1 Ti; H to 1 Ti"}, "top": {"eV_against_the_top_on_the_structures_mesh": 0.0, "parting_Ti1–Br2_Å": 3.61, "forming_Br2–Si6_Å": 3.06, "bonded": "Ti to 4 Si and 2 Ti; Br to 1 Si (×2); Br to 1 Si and 1 Ti; Br to 1 Ti; Si to 1 Si and 1 Ti; H to 1 Ti"}, "after": {"eV_against_the_top_on_the_structures_mesh": -0.24, "parting_Ti1–Br2_Å": 4.55, "forming_Br2–Si6_Å": 2.33, "bonded": "Ti to 4 Si and 2 Ti; Br to 1 Ti (×2); Br to 1 Si; Si to 1 Si and 1 Ti; H to 1 Si and 1 Ti"}}, "at_the_top": {"bonds_to_the_slab_Å": {"Ti1–Si(s)": [2.66, 2.88, 2.89, 2.97], "Ti1–Ti(s)": [2.71, 3.3], "Br2–Si(s)": [2.42], "Br3–Si(s)": [2.7], "Br3–Ti(s)": [2.92], "Br4–Ti(s)": [2.79], "Br5–Si(s)": [2.57], "Si6–Si(s)": [2.48], "Si6–Ti(s)": [2.66], "H7–Ti(s)": [1.94]}, "own_bonds_Å": {"Ti1–Br3": 2.59, "Ti1–Br4": 2.54, "Ti1–Br5": 2.67, "Si6–H7": 1.59, "Si6–H8": 1.5, "Si6–H9": 1.49}, "bader_charge_e": -1.04, "bader_charges_e": {"Ti1": 1.27, "Br2": -0.57, "Br3": -0.53, "Br4": -0.54, "Br5": -0.54, "Si6": 1.78, "H7": -0.65, "H8": -0.63, "H9": -0.64}, "work_function_eV": {"clean": 4.68, "with_it": 4.95}, "d_band_centre_of_the_bonded_atoms_when_clean_eV": 1.11, "largest_move_of_a_slab_atom_Å": 0.55, "wavenumbers_cm-1": "22i 35 49 51 76 83 88 93 104 113 117 125 137 151 186 231 244 251 392 509 589 757 868 1151 1601 2116 2137", "structure_Å": "Ti1 0.00 0.00 0.83; Br2 -2.19 2.24 2.61; Br3 1.15 2.17 1.67; Br4 -1.99 -1.26 1.78; Br5 1.56 -1.40 2.49; Si6 -5.04 2.57 1.52; H7 -6.42 3.11 0.96; H8 -5.48 1.44 2.39; H9 -4.61 3.75 2.32; Ti(s) 0.21 -0.07 -1.87; Ti(s) -2.75 -0.69 -0.85; Si(s) -0.78 -2.28 -0.76; Si(s) 2.02 1.46 -0.78; Si(s) 1.44 -2.39 0.12; Si(s) -1.86 1.81 0.26; Ti(s) 0.08 3.02 -0.91; Ti(s) -5.96 3.09 -0.92; Si(s) -4.04 1.54 -0.51"}}, "notes": ["SiH3Br* is taken as it lands from the gas, with no full bond from its Si to the slab. A form with one may be much lower, and may be the one in which it lands on another face."], "doubts": ["Some of these results are doubtful; see the notes after them."], "notes_on_the_results": {"doubts": ["SiH3Br* has a pose 0.31 eV lower in rev-vdW-DF2 that counts as broken, though its Si–H distance is only 2.02 Å, so its energy depends on where a bond is taken to end."]}, "run_times": ["a search for a fragment's poses with the learned potential PET-MAD (77 atoms): 675 s on 16 vCPUs (AMD EPYC).", "a search for a step's saddles with the learned potential PET-MAD (81 atoms): 1,366 s on 16 vCPUs (AMD EPYC).", "rev-vdW-DF2 search for a saddle and its ends in our DFT code, with the learned potential PET-MAD choosing the steps (81 atoms): 487 s on 16 vCPUs (AMD EPYC).", "rev-vdW-DF2 relaxation of a slab in our DFT code (72 atoms): 25 s on 16 vCPUs (AMD EPYC).", "rev-vdW-DF2 single point on a slab in our DFT code, with a search for lower electronic states, 3 runs (72 to 81 atoms): 14 to 349 s each on 16 vCPUs (AMD EPYC).", "r²SCAN+rVV10 single point on a slab in our DFT code, with a search for lower electronic states, 2 runs (72 to 81 atoms): 85 to 146 s each on 16 vCPUs (AMD EPYC).", "optB88-vdW single point on a slab in our DFT code, with a search for lower electronic states, 2 runs (72 to 81 atoms): 27 to 43 s each on 16 vCPUs (AMD EPYC).", "RPBE single point on a slab in our DFT code, with a search for lower electronic states, 2 runs (72 to 81 atoms): 19 to 37 s each on 16 vCPUs (AMD EPYC).", "searches for saddles and their ends with a learned potential, and not DFT (81 atoms): 29 s on one shared H100.", "rev-vdW-DF2 force constants of an adsorbate by finite differences in our DFT code, 2 runs (81 atoms): 337 to 444 s each on 16 vCPUs (AMD EPYC)."]}